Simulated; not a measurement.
{"property": "capture of carriers at a defect's level", "host": "monoclinic HfO₂", "formula": "HfO2", "space_group": "P2_1/c", "defect": "C on a site of O next to C on a site of O", "symbol": "C_O–C_O", "level": "(+3/+2)", "lies_on": "site 2 of O's 2 kinds (3 Hf at a mean 2.08 Å in the crystal) and site 2 of O's 2 kinds (3 Hf at a mean 2.08 Å in the crystal)", "series": ["Capture at the levels of C_O–C_O in monoclinic HfO₂", "Capture at the (+3/+2) level of C_O in monoclinic HfO₂, alone and with a neighbouring defect"], "method": "Every value is calculated by DFT, and not measured, in our plane-wave PAW DFT code. Each is under its method's name: the screened hybrid HSE06; DD-r²SCAN, which is r²SCAN with a share of 1/ε∞ = 0.22 of unscreened exact exchange; the middle-range hybrid HISS; or plain r²SCAN, whose gap is too narrow. The cell has 144 sites, on r²SCAN's lattice, with one mean-value k-point and smooth cutoffs centred on 510 eV (HSE06 and HISS) and 540 eV (DD-r²SCAN and r²SCAN). Each charge's start came from a search of many sites, shapes and spins in r²SCAN and HSE06, on an earlier build. HSE06 relaxed those starts. To find two states that a downhill path joins, one charge's structure is then given the other charge and relaxed. Each method relaxed both states at those spins, and followed each along the line through the minima, with closed shells kept unpolarised. Lower electronic states were searched for at both minima's structures, and not at the other points. The points take a looser SCF tolerance than the default, which moved a test's energy by under 0.2 meV. Where the carrier leaves its orbital on the defect, the difference of the two curves is extended as a straight line. Levels have Kumagai and Oba's correction (Phys. Rev. B 89, 195205), and count from that method's own band edges. The ions beyond the cell are added, as a second vibration that a point charge displaces, to the relaxation energies, Huang–Rhys factors, light, barriers and cross-sections. Cross-sections follow Alkauskas, Yan and Van de Walle (Phys. Rev. B 90, 075202), on each method's anharmonic curves. All take HSE06's electron–phonon coupling with the bands within 26 meV of the edge, uncorrected for the cell's charge, and a point charge's Sommerfeld factor at HSE06's harmonic mean mass. That analysis is by our own code. There is no spin–orbit coupling, dispersion term, vibrational entropy or narrowing of the gap by vibrations.", "lab_check": {"result": "This kind missed most of the marks that were set before it was compared with measurements. Only its levels passed. The figures are HSE06's, mostly for Si, Ge and GaN, and no gate oxide or silicon nitride was checked.", "levels": "Passed in HSE06 and DD-r²SCAN, and missed in the other two. 55 of 57 were found, and missed by 0.13 eV on average (10% of the gap), and by up to 0.67. DD-r²SCAN's missed by 0.13, HISS's by 0.18 and r²SCAN's by 0.28. Differences within a host missed by 0.14 eV, which is 90% of their mean size, though those over 0.2 eV had the right sign in 93% of pairs. The only three in oxides (Ga₂O₃ and ZnO) were all about 0.4 eV too shallow (34 to 71% of their depth). HSE06's gaps of GaN and AlN are 8% too narrow, and the other hybrids' 5 to 16% too wide. Oxides' gaps may be further off.", "relaxation_energies": "Missed. 20 were too large by 0.17 eV on average (53% of the measured mean), as an offset and not a factor, and the other hybrids' were larger still. In GaN about 0.07 eV of that comes from how the measured ones are defined. Changes within a host were good to 28%, and those over 0.1 eV had the right sign in 96% of pairs. Ten phonon energies were 37% too low, largely as they leave out the ions beyond the cell.", "light": "Missed. All 16 energies were too low, by 0.45 eV on average (17%; DD-r²SCAN's missed by 12% and HISS's by 11%) and by up to 1.3 in ZnO, though changes over 0.2 eV within a host all had the right sign. Ten widths in GaN were within 11% on average, but their order was unreliable.", "cross_sections": "Missed badly. 30 of 44 got a value. The 16 that release under three times their relaxation energy were off by a median factor of 10, and by up to 10⁵. The other 14 were off by a median factor of about 6,000, and by up to 10¹⁰ or more, nearly all too low, as were all 7 at attractive centres.", "barriers": "Missed. The cross-sections' own had a value for only 11, which missed by 0.02 eV on average, or as much as their size. Of the 16 classical barriers on the curves, 8 were under 0.1 eV, and the rest were 0.12 to 2.3 eV. So a high barrier or a small cross-section here doesn't show that the real capture is slow."}, "known_error": "A random sample, of 69 levels of 25 defects, was repeated in HSE06 in a cell about twice as large, at one k-point. In gaps over 2 eV the levels moved by 0.3% of the gap on average, the relaxation energies by 1.5% of their mean and the barriers by 5% of theirs. In narrower gaps those were 1.3%, 7% and 27%, the last mostly in a few cases. Cross-sections typically moved under twofold, but at worst by over 10⁵ (in Ge). By the later, fuller set of those repeats, about one in nine distances between the minima, and one in seven Huang–Rhys factors, moved by 10% or more. Searching 26 crossings in all coordinates changed their barriers by about 20% of their mean, and lowered 5 by over 0.1 eV. In a small cell, VASP's HSE06 repeated 172 sums of the two relaxation energies to 0.3% of their mean in the wider gaps, and to 0.5% in the narrower. In one more it ended in another electronic state, and was 55% higher. A barrier that rests on an extended curve is rough. Searching 61 defects again, with three times the random moves, found a lower state at 7 of their 183 stable charges (4%).", "definitions": "Q is the mass-weighted distance along the straight line from the higher charge's minimum (x = 0) to the lower's (x = 1). A charge's relaxation energy is its energy at the other's structure above its own minimum. Its phonon energy is from the cell's curvature along Q about that minimum, and its Huang–Rhys factor counts the phonons in its relaxation. A barrier on the curves is the least classical energy at which the two states meet, with the carrier at its band's edge. Tunnelling or a crossing off the line can make a real activation energy far lower, and a repulsive centre's field adds to it. Marcus's is (released − λ)²/4λ, for the mean relaxation energy λ, where the two are within twofold. A capture is inverted if it releases more than the final charge's relaxation energy. Light's energies are vertical ones, between the level and that band's edge. They're given where they lie in the gap and both charges keep the carrier on the defect, and don't show that it glows. A width is at half height, for a Gaussian. It takes one vibration along the line for all those in the cell, and so is narrower than they would give wherever soft and stiff ones both take part. A cross-section is for direct capture by many phonons alone, into one final structure, and is the coefficient over √(3kT/m), with the density-of-states mass. It leaves out capture through excited or hydrogen-like states, other vibrations, Auger capture and light, so a real one can be far larger. The carrier is taken to be in its band, though many oxides trap holes by themselves. A host's atom between the sites, with an empty site beside it, has sometimes just swung aside by about 1 Å, with its bonds whole. A small v is a vacancy.", "notes_with_values_in_HSE06_unless_they_name_another_method": ["In this host HSE06 traps a hole with no defect, about 0.11 eV from its band's edge. So a defect binds one only by as much as its level is deeper than that.", "Some of these results are doubtful; see the notes after them."], "band_gap_eV": {"HSE06": 5.72, "DD-r²SCAN": 6.58, "HISS": 6.58, "r²SCAN": 4.59}, "level_above_valence_band_eV": {"HSE06": 0.88, "DD-r²SCAN": 1.27, "HISS": 1.42, "r²SCAN": 0.05}, "distance_between_the_minima_u½Å": {"HSE06": 5.58, "DD-r²SCAN": 5.5, "HISS": 5.53, "r²SCAN": 5.47}, "longest_move_of_an_atom_Å": {"HSE06": 0.73, "DD-r²SCAN": 0.72, "HISS": 0.73, "r²SCAN": 0.72}, "part_of_each_relaxation_energy_from_ions_beyond_the_cell_eV": 0.28, "states": [{"charge": 3, "net_spin_μB": 1, "structure_in_HSE06": "One C lies between the sites, with 1 C at 1.32 Å, 4 Hf at 2.33 to 2.93 Å and 7 O at 2.44 to 2.92 Å. One C lies between the sites, with 1 C at 1.32 Å, 1 O at 1.42 Å and 3 Hf at 2.39 to 2.74 Å. A 3-fold site of O is empty, 1.03 Å from the C and 2.28 Å from the C. A 3-fold site of O is empty, 2.12 Å from the C and 1.29 Å from the C. The two empty sites are 2.83 Å apart. Those two atoms are 1.32 Å apart. Only an atom's twelve nearest neighbours are counted, and others may be as near as the last.", "relaxation_is_a_rough_one_from_an_extended_curve_in": "HSE06", "relaxation_energy_eV": {"HSE06": 1.48, "DD-r²SCAN": 1.45, "HISS": 1.72}, "phonon_energy_meV": {"HSE06": 69, "DD-r²SCAN": 67, "HISS": 72}, "Huang_Rhys_factor": {"HSE06": 21.0, "DD-r²SCAN": 21.0, "HISS": 23.0}}, {"charge": 2, "net_spin_μB": 0, "structure_in_HSE06": "One C lies between the sites, with 1 C at 1.24 Å, 4 Hf at 2.34 to 3.00 Å and 6 O at 2.56 to 2.98 Å. One C lies 0.91 Å from a 3-fold site of O, with 1 C at 1.24 Å, 4 Hf at 2.35 to 2.99 Å and 7 O at 2.60 to 2.97 Å. Those two atoms are 1.24 Å apart. Only an atom's twelve nearest neighbours are counted, and others may be as near as the last.", "relaxation_energy_eV": {"HSE06": 3.02, "DD-r²SCAN": 3.2, "HISS": 3.21, "r²SCAN": 3.06}, "phonon_energy_meV": {"HSE06": 33, "DD-r²SCAN": 34, "HISS": 35}, "Huang_Rhys_factor": {"HSE06": 86.0, "DD-r²SCAN": 89.0, "HISS": 88.0}}], "electron_capture": {"reaction": "C_O–C_O(+3) + e⁻ → C_O–C_O(+2)", "centre": "attractive", "energy_released_eV": {"HSE06": 4.84, "DD-r²SCAN": 5.31, "HISS": 5.16, "r²SCAN": 4.54}, "barrier_on_the_curves_eV": {"DD-r²SCAN": "over 2.5", "HISS": "over 2.5"}, "Marcus's_barrier_eV": {"HISS": 0.73}, "emitted_light_eV": {"HSE06": 1.82, "DD-r²SCAN": 2.11, "HISS": 1.94, "r²SCAN": 1.47}, "its_width_at_0_K_eV": {"HSE06": 0.42, "DD-r²SCAN": 0.43, "HISS": 0.42}, "doubts_on_the_cross_section": "In HSE06 the curves cross close to the minimum at which the coupling was taken, where a coupling that is linear in the move vanishes, so the cross-section may be off tenfold or more, mostly by being too small. An attractive centre often captures much faster through its hydrogen-like states.", "direct_multiphonon_cross_section_at_300_K_cm²": {"HSE06": 1.4e-24, "DD-r²SCAN": "under 1e-24", "HISS": "under 1e-24"}, "in_HSE06": {"coupling_eV_per_u½Å": 0.047, "coupling_taken_at": "C_O–C_O(+3)", "Sommerfeld_factor_at_300_K": 31.0, "coefficient_at_300_K_cm³_per_s": 1.3e-17, "cross_section_cm²": {"150 K": 1.1e-24, "450 K": 4.3e-24}, "its_activation_energy_near_300_K_eV": 0.04}}, "hole_capture": {"reaction": "C_O–C_O(+2) + h⁺ → C_O–C_O(+3)", "centre": "repulsive", "energy_released_eV": {"HSE06": 0.88, "DD-r²SCAN": 1.27, "HISS": 1.42, "r²SCAN": 0.05}, "barrier_on_the_curves_eV": {"DD-r²SCAN": 0.01, "HISS": 0.03}, "Marcus's_barrier_eV": {"HISS": 0.11}, "absorbed_light_that_frees_the_carrier_eV": {"HSE06": 3.9, "DD-r²SCAN": 4.47, "HISS": 4.63, "r²SCAN": 3.11}, "doubts_on_the_cross_section": "A point charge overstates the repulsion of so heavy or weakly screened a carrier.", "direct_multiphonon_cross_section_at_300_K_cm²": {"HSE06": 1e-20, "DD-r²SCAN": 3.5e-19, "HISS": 1.9e-19}, "its_range_among_the_hybrids_in_decades": 1.5, "in_HSE06": {"coupling_eV_per_u½Å": 0.022, "coupling_taken_at": "C_O–C_O(+3)", "Sommerfeld_factor_at_300_K": 6.9e-06, "coefficient_at_300_K_cm³_per_s": 6.8e-14, "cross_section_cm²": {"150 K": 6.8e-23, "450 K": 1.2e-19}, "its_activation_energy_near_300_K_eV": 0.17}}, "agreement_between_methods": {"the_level_lies": {"in the gap's lower half": "HSE06, DD-r²SCAN, HISS and r²SCAN"}, "the_lower_barrier_on_the_curves_is": {"the hole's": "HSE06, DD-r²SCAN and HISS"}, "the_electron's_capture_is": {"inverted": "HSE06, DD-r²SCAN and HISS"}, "the_hole's_capture_is": {"not inverted": "HSE06, DD-r²SCAN and HISS"}, "range_of_λ_among_the_hybrids_as_percent_of_its_mean": 9}, "atoms_in_HSE06": {"orbital_that_takes_the_carrier": "By Löwdin's projections at x = 0.43 and one k-point, which can make like atoms differ, it has 31% on C1 (mostly p), 28% on O1 (mostly p) and 15% on C2 (mostly p), and 1% on the half of the atoms that is furthest from the defect.", "bonds_and_near_distances_that_change_most_Å_from_+3_to_+2": ["O1–C2 1.416 → 2.600", "Hf4–C2 3.311 → 2.690", "Hf6–C2 2.741 → 2.990", "Hf7–O1 2.257 → 2.038", "Hf3–C1 2.588 → 2.772", "Hf6–O1 2.199 → 2.059"], "columns": "atom | place at x = 0, in Å from the defect's middle | move to x = 1, in Å | moments at x = 0 and 1, in μB | Bader charges likewise", "nearest_atoms": ["C1 | 0.06 0.54 -0.39 | 0.07 0.04 0.23 | 0.47 0.00 | -0.66 -0.67", "C2 | 0.19 -0.77 -0.36 | 0.15 0.17 0.55 | 0.09 0.00 | -0.14 -0.70", "O1 | 0.35 -1.64 -1.47 | 0.31 -0.53 -0.39 | 0.07 0.00 | -1.25 -1.35", "Hf1 | 1.43 2.52 0.15 | 0.04 0.03 0.01 | 0.01 0.00 | 2.73 2.72", "Hf2 | 1.41 -2.81 0.17 | -0.03 0.06 -0.10 | 0.05 0.00 | 2.71 2.74", "Hf3 | -1.14 2.07 -2.09 | -0.01 0.02 0.00 | 0.04 0.00 | 2.75 2.76", "Hf4 | 0.93 -0.44 2.85 | -0.02 0.00 -0.04 | 0.01 0.00 | 2.76 2.76", "Hf5 | -1.89 -0.16 0.67 | -0.04 0.00 0.02 | 0.06 0.00 | 2.65 2.67", "O2 | 2.26 -1.64 1.75 | 0.04 0.01 0.00 | 0.00 0.00 | -1.42 -1.41", "O3 | -2.62 0.96 -0.98 | 0.02 0.00 0.01 | 0.01 0.00 | -1.41 -1.41", "O4 | -0.81 0.53 2.31 | -0.07 0.00 0.08 | 0.03 0.00 | -1.38 -1.38", "O5 | 0.55 3.13 -1.64 | 0.01 -0.03 -0.01 | 0.01 0.00 | -1.36 -1.37", "O6 | 0.13 0.70 -2.89 | -0.09 -0.11 0.12 | 0.06 0.00 | -1.33 -1.35", "O7 | 2.53 1.01 -1.08 | -0.04 -0.02 0.02 | 0.01 0.00 | -1.40 -1.40", "Hf6 | 1.84 -0.41 -2.52 | -0.09 -0.11 0.07 | 0.01 0.00 | 2.79 2.79", "Hf7 | -1.25 -3.14 -2.00 | 0.11 0.02 -0.02 | 0.01 0.00 | 2.77 2.78"]}, "curves_in_HSE06": {"columns": "x | Q in u½Å | the cell's energy in eV above its own minimum, of C_O–C_O(+3) | of C_O–C_O(+2). Brackets mark a point that the curve leaves out, as one charge's electrons are changing their state there or before it, and a dash one that wasn't obtained.", "points": ["-0.28 | -1.56 | 2.665 | 5.980", "-0.23 | -1.30 | 1.558 | 4.797", "-0.16 | -0.91 | 0.601 | 3.716", "0.00 | 0.00 | 0.000 | 2.734", "0.14 | 0.80 | 0.151 | 2.384", "0.29 | 1.59 | 0.331 | 1.920", "0.43 | 2.39 | 0.426 | 1.331", "0.57 | 3.19 | 0.517 | 0.770", "0.71 | 3.98 | 0.665 | 0.342", "0.86 | 4.78 | 0.877 | 0.084", "1.00 | 5.58 | (1.128) | 0.000", "1.18 | 6.60 | (1.417) | 0.134", "1.39 | 7.75 | – | 0.598", "1.60 | 8.90 | – | 1.411", "1.80 | 10.06 | – | 2.626"]}, "host_crystal": {"primitive_cell_Å": ["5.1136 0.0000 -0.0068", "0.0000 5.1816 0.0000", "-0.8647 0.0000 5.2237"], "supercell_matrix": [[-1, 2, -1], [1, 2, 1], [2, -1, -1]], "nearest_image_Å": 12.4, "means_over_directions_in_r²SCAN": {"optical_permittivity": 4.55, "static_permittivity": 17.6, "mean_longitudinal_optical_phonon_meV": 83}, "masses_of_one_band_and_valley_in_HSE06": {"electron": {"density_of_states": 1.6, "harmonic_mean": 1.3}, "hole": {"density_of_states": 3.1, "harmonic_mean": 2.7}}}, "notes_on_the_results": {"notes_with_values_in_HSE06_unless_they_name_another_method": ["In C_O–C_O(+3), C has left its site.", "C_O–C_O(+3) is never the lowest charge (a negative U), by at least 1.02 eV: +4 and +2 are equal at 1.90 eV from the valence band's edge.", "In HSE06, DD-r²SCAN and HISS an atom moves by over 0.6 Å, so one straight vibration describes the change only roughly.", "In DD-r²SCAN and HISS the bound on the electron's barrier holds only on this straight line. Two parabolas with the mean relaxation energy would cross at under half that height, so a bent path may be far lower.", "In r²SCAN the two states didn't keep one localised orbital and their own minima along the line, so there are no curves."]}, "run_times": ["HSE06 relaxation and search for lower electronic states in our DFT code, 3 runs (144 atoms): 35 to 57 s each on one H100.", "HSE06 in our DFT code: both charges' relaxations, the points of both curves, and the searches for lower electronic states (144 atoms): 258 s on one H100.", "HSE06 relaxation of the perfect supercell, and band edges in the primitive cell, in our DFT code (144 atoms): 19 s on one H200.", "HSE06 electron–phonon couplings with the band edges in our DFT code (144 atoms): 152 s on one H100.", "DD-r²SCAN in our DFT code: both charges' relaxations, the points of both curves, and the searches for lower electronic states (144 atoms): 309 s on one H100.", "DD-r²SCAN relaxation of the perfect supercell, and band edges in the primitive cell, in our DFT code (144 atoms): 17 s on one H200.", "HISS in our DFT code: both charges' relaxations, the points of both curves, and the searches for lower electronic states (144 atoms): 340 s on one H100.", "HISS relaxation of the perfect supercell, and band edges in the primitive cell, in our DFT code (144 atoms): 49 s on one H200.", "r²SCAN in our DFT code: both charges' relaxations, the points of both curves, and the searches for lower electronic states (144 atoms): 1,341 s on 32 vCPUs (Intel Xeon 6975P-C).", "r²SCAN relaxation of the perfect supercell, and band edges in the primitive cell, in our DFT code (144 atoms): 20 s on 32 vCPUs (AMD EPYC)."]}